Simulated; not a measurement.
{"formula": "YF3", "space_group": "Pnma", "property": "relaxed structure and ground state", "method": {"name": "HSEsol", "program": "dft", "in_general": "The crystal is relaxed with density functional theory in a plane-wave PAW code, using HSEsol, a hybrid of PBEsol with a quarter of exact exchange at short range, with spin. DFT starts from a learned potential's guess (PET-MAD or PET-OMat) where that lies near the starting structure, and from the starting structure too where the guess goes far. A few collinear magnetic orders are tried wherever a moment survives, and the relaxation keeps the starting symmetry unless such an order lowers it. All this is at 0 K, for perfectly ordered crystals, without zero-point energy, spin–orbit coupling, a Hubbard U or long-range dispersion forces. Here r²SCAN relaxes each crystal first and searches its magnetic orders. HSEsol then relaxes it again on a coarser k-mesh, and its energy is corrected to the usual mesh by the change that r²SCAN shows between the two. In HSE06, where we tested it, that leaves an error of about 2 meV per atom in an insulator, and up to 20 in a metal. Where both functionals give a crystal no moments and a gap of over 0.15 eV, and r²SCAN shows that the coarser mesh displaces its structure, that is corrected in the same way.", "caveats": ["HSEsol keeps HSE06's screening length, which HSE06's authors chose partly by its agreement with 13 solids' measured band gaps, and this crystal may have been among them."]}, "structure": {"cell": {"a": 6.322, "b": 6.803, "c": 4.333}, "sites": [["Y", "4c", 0.1312, 0.25, 0.0622], ["F", "4c", 0.4775, 0.25, 0.9123], ["F", "8d", 0.1649, 0.5633, 0.8798]], "relaxed_in": "HSEsol", "starting_structure": "a measured one from the Crystallography Open Database", "before_relaxation": {"space_group": "Pnma", "cell": {"a": 6.353, "b": 6.85, "c": 4.393}, "sites": [["Y", "4c", 0.134, 0.25, 0.059], ["F", "4c", 0.472, 0.25, 0.899], ["F", "8d", 0.165, 0.56, 0.863]]}}, "values": {"volume_Å3_per_atom": 11.65, "density_g_per_cm3": 5.2, "formation_energy_eV_per_atom": -4.385, "band_gap_eV": 10.3, "least_direct_gap_eV": 10.3, "magnetic_order": "none"}, "measured": ["Measured at an unlisted temperature: a = 6.353 Å, b = 6.850 Å and c = 4.393 Å (Zalkin and Templeton, Journal of the American Chemical Society 75, 2453, 1953; COD 4124705). The relaxed volume is 2.5% smaller. In the measured cell, the relaxed fractional coordinates put every atom within 0.08 Å of its measured place."], "notes_on_the_results": {"notes": ["Relaxed YF₃: space group Pnma, 16 atoms in the primitive cell, 11.65 Å³ per atom, 5.20 g/cm³", "Neighbours: Y has 9 F (3 at 2.27, 5 at 2.28 and 1 at 2.48 Å). F1 has 3 Y (1 at 2.27, 1 at 2.28 and 1 at 2.48 Å). F2 has 3 Y (1 at 2.27 and 2 at 2.28 Å). The shortest Y–Y distance is 3.56 Å.", "Formation energy: −4.385 eV per atom, from hcp Y (space group P6_3/mmc, ferromagnetic in the lowest state that our search found in HSEsol, unlike the real metal) and F₂ molecules.", "Magnetism: no moments.", "r²SCAN had relaxed the crystal to 11.97 Å³ per atom.", "Band gap (HSEsol): 10.30 eV, direct, at Γ. On this structure r²SCAN's gap is 8.83 eV, and direct, at a point near k = (0, 0, 0.48). Here k is in the reciprocal axes of the conventional cell."]}, "run_times": {"this_calculation": ["r²SCAN single point, 4 runs (16 atoms): from 6 s (48 k-points, spin-polarised) to 17 s (192 k-points) on 4 vCPUs, summing to 44 s.", "r²SCAN relaxation (16 atoms, 48 k-points, 5 steps): 7 s on 4 vCPUs (AMD EPYC).", "HSEsol relaxation (16 atoms, 16 k-points, 4 steps): 41 s on 16 vCPUs (AMD EPYC).", "r²SCAN single point with band energies (16 atoms, 48 k-points, bands at 87 k-points): 5 s on 16 vCPUs (AMD EPYC).", "r²SCAN single point with band energies, 2 runs (16 atoms, 48 k-points): 9 s (bands at 10 k-points) and 11 s (bands at 26 k-points) on 4 vCPUs (Intel Xeon).", "HSEsol single point with band energies (16 atoms, 45 k-points, bands at 2 k-points): 38 s on 16 vCPUs (AMD EPYC).", "Together these used 27 vCPU-minutes."]}}